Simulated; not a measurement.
{"formula": "YRhO3", "space_group": "C2/c", "property": "effective masses", "method": {"name": "r²SCAN without spin–orbit coupling or phonons, as the bare bands' conductivity masses, averaged over each edge's carriers at 300 K", "program": "The DFT code and BoltzTraP2 26.3.1"}, "notes": ["A carrier's mass is the harmonic mean over directions.", "The distance to the next band is the least at one k-point, among the states within 0.1 eV of the edge.", "Coordinates of k are in the reciprocal axes of the conventional cell.", "The remaining notes are on the crystal's structure and ground state.", "In our tests on compounds of Rh, Ir, Pd, Pt or Au with oxygen or a halogen, the gap in r²SCAN was typically 30 to 50% narrower than HSE06's, which may itself be too wide."], "caution": "Some of these results are doubtful; see the notes after them.", "structure": {"cell": {"a": 9.795, "b": 5.483, "c": 9.269, "beta": 110.15}, "sites": [["Y", "8f", 0.1426, 0.186, 0.6345], ["Rh", "4c", 0.25, 0.25, 0], ["Rh", "4e", 0, 0.272, 0.25], ["O", "8f", 0.0662, 0.2282, 0.0613], ["O", "8f", 0.1489, 0.4622, 0.8179], ["O", "8f", 0.176, 0.0478, 0.3625]], "relaxed_in": "r²SCAN", "starting_structure": "a calculated one from the Alexandria database"}, "values": {"electron_mass_mₑ": 2.5, "electron_masses_by_direction_mₑ": {"at 6° from [10−1]": 1.4, "along b": 4.0, "at 9° from [101]": 5.0}, "electron_density_of_states_mass_mₑ": 8.9, "effective_density_of_conduction_states_at_300_K_per_cm3": 6.7e+20, "conduction_bottom_at": "near k = (0.29, 0.36, 0.28)", "distance_to_the_next_conduction_band_eV": 0.0, "hole_mass_mₑ": 5.2, "hole_masses_by_direction_mₑ": {"at 6° from [101]": 3.7, "along b": 4.3, "at 9° from [10−1]": 13}, "hole_density_of_states_mass_mₑ": 8.7, "effective_density_of_valence_states_at_300_K_per_cm3": 6.5e+20, "valence_top_at": "near k = (0.58, 0, −0.58)", "distance_to_the_next_valence_band_eV": 0.01}, "ground_state": {"method": "r²SCAN", "program": "dft", "energy_above_hull_meV_per_atom": 86, "magnetic_order": "none"}, "notes_on_the_results": {"notes": ["HSE06 puts the conduction bottom at Γ, so the electrons' masses may differ from these.", "HSE06 puts the valence top at Γ, so the holes' masses may differ from these.", "The gap of these bands, 1.18 eV, is well under HSE06's with spin–orbit coupling, 2.61, but HSE06 can overstate the gaps of such compounds, so either may be the nearer.", "The remaining notes are on the crystal's structure and ground state.", "The crystal lies 86 meV per atom above another structure of this formula, one from the Materials Project in space group Pnma."], "on_the_method": {"known_error": "We have no test on bands as narrow as its holes', whose masses depend strongly on the functional, and whose real carriers often hop as small polarons."}}, "run_times": {"this_property": ["r²SCAN single point with band energies, 5 runs (20 atoms, 48 k-points): from 10 s (bands at 69 k-points) to 37 s (bands at 305 k-points) on 16 vCPUs, summing to 93 s.", "r²SCAN single point with band energies, 2 runs (20 atoms, 48 k-points): 17 s (bands at 2 k-points) and 20 s (bands at 8 k-points) on 4 vCPUs (AMD EPYC).", "BoltzTraP2, band interpolation and Boltzmann transport (20 atoms, 9 bands, 607 irreducible k-points): 29 s on 4 vCPUs (Intel Xeon).", "Together these used 29 vCPU-minutes."]}}